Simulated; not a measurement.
{"formula": "La3Pd2ZnIn3", "space_group": "P-62m", "property": "surface energy and work function", "of": {"face": "(1 1 -2 1)", "terminations": ["2 Pd, with 2 La at 0.23 Å beneath it as cut", "ZnIn, with La at 0.48 Å beneath it as cut"]}, "method": {"name": "r²SCAN on a slab", "program": "dft", "known_error": "In our r²SCAN tests, work functions were 0.2 eV too low on average and up to 0.7 (37 faces of 16 crystals), and five elements' mean surface energies within 21% of measurement; compounds' are untested."}, "notes": ["The surface stress is rough: in our test on one face of a metal, it went from 0.8 to 1.9 N/m with the mesh and the thickness.", "The cut breaks 11.7 La–In (3.36 to 3.52 Å), 7.8 La–Pd (3.14 Å), 5.2 La–La (4.03 Å), 3.9 Zn–In (2.83 Å), 2.6 In–In (3.27 Å), 2.6 Pd–In (2.99 Å) and 1.3 La–Zn (3.24 Å) bonds per nm², for the two new faces together.", "The slab's two sides differ, so its energy and stress are their means, and any pair of numbers is in the order of the terminations.", "The slab is bare and stoichiometric. A learned potential (PET-OMat) chose its cut and starting positions, from which r²SCAN relaxed it, with its middle held. A reconstruction may have been missed, and no other thickness was tried."], "values": {"mean_surface_energy_J_per_m2": 0.94, "work_function_eV": [3.25, 3.72], "mean_tensile_surface_stress_averaged_over_directions_N_per_m": 1.0, "outer_atoms_move_out_from_slab_middle_A": [{"Pd": -0.32}, {"In": -0.09, "Zn": 0.02}]}, "structure": {"cell": {"a": 7.754, "c": 4.208}, "sites": [["La", "3f", 0.4183, 0, 0], ["Pd", "2d", "1/3", "2/3", 0.5], ["Zn", "1a", 0, 0, 0], ["In", "3g", 0.7562, 0, 0.5]], "relaxed_in": "r²SCAN", "starting_structure": "a guess, made by putting other elements into another crystal's structure, and relaxing or resizing it with learned potentials", "slab": {"atoms": 36, "thickness_A": 11.4, "surface_cell": {"a": 8.82, "b": 8.82, "gamma": 99.1}}}, "ground_state": {"method": "r²SCAN", "program": "dft", "energy_above_hull_meV_per_atom": 4, "magnetic_order": "none"}, "notes_on_the_results": {"notes": ["Another cut of this face gives 1.0 J/m², as the mean of its two sides."]}, "run_times": {"this_property": ["The learned potential PET-OMat, first guess at the structure, which DFT may not use (9 atoms): 11 s on 4 vCPUs (AMD EPYC).", "The learned potential PET-OMat, screening and relaxations of candidate slabs, 3 runs (at most 112 atoms): from 22 s (1 face) to 2.4 min (10 faces) on 16 vCPUs (Intel Xeon), summing to 3.4 min.", "r²SCAN relaxation in a fixed cell, 5 runs (cell with vacuum): from 34 s (27 atoms, 25 k-points, 4 steps) to 8.2 min (72 atoms, 15 k-points, 6 steps) on 16 vCPUs (Intel Xeon), summing to 14 min.", "r²SCAN single point, 7 runs: from 31 s (27 atoms, 49 k-points, cell with vacuum) to 4.0 min (18 atoms, 644 k-points) on 16 vCPUs, summing to 15 min.", "r²SCAN single point, 3 runs (9 atoms): from 40 s (784 k-points) to 3.1 min (1,127 k-points) on 4 vCPUs (Intel Xeon), summing to 6.1 min.", "Together these used 9.1 vCPU-hours.", "These runs were for 5 cuts of its faces together."]}}